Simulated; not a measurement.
{"formula": "NaTiVS4", "space_group": "Cm", "property": "phonon spectrum", "method": {"name": "harmonic phonons by finite displacements in r²SCAN", "program": "The DFT code for the forces and phonopy 4.13 for the interpolation, with our own scripts for the force constants and sums", "known_error": "In our tests of r²SCAN on magnetic insulators, mostly with a U, the highest optical frequency at Γ, without any longitudinal shift, was typically 1% from the measured one and at worst 35% (17 crystals), and the entropy, which lacks the spins' part, up to 22% too low (4)."}, "notes": ["The force constants are from frozen waves at 6 distinct wavevectors, on a superlattice that is at least 6 Å across. The softest waves were calculated again with more k-points.", "The sums over the modes are given whether or not the crystal survives to each temperature, and leave out anharmonicity, thermal expansion and the spins' part.", "An instability between the calculated wavevectors could be missed, as could a weak one to a uniform strain.", "The Debye temperature is that of a Debye spectrum with the same mean frequency, and can lie far from the usual one, which rests on the sound waves.", "Wavevectors q are in the reciprocal axes of the conventional cell.", "The remaining notes are on the crystal's structure and ground state.", "r²SCAN can choose the wrong magnetic order, or give one to a crystal that really has none."], "caution": "Some of these results are doubtful; see the notes after them.", "values": {"has_imaginary_modes": false, "highest_frequency_cm-1": 413, "optical_frequencies_at_gamma_cm-1": [33, 89, 126, 141, 158, 160, 189, 223, 230, 231, 245, 253, 269, 297, 312, 342, 354, 400], "frequencies_at_zone_boundary_cm-1": {"q = (1, 0, 0)": [24, 26, 49, 73, 99, 109, 132, 150, 165, 197, 221, 231, 232, 243, 254, 275, 298, 311, 337, 350, 413], "q = (0, 0, 1/2)": [25, 70, 82, 89, 105, 114, 134, 149, 159, 184, 228, 243, 250, 258, 272, 283, 292, 324, 334, 367, 372], "q = (1, 0, 1/2)": [26, 60, 85, 95, 114, 116, 129, 142, 142, 205, 228, 245, 250, 260, 269, 283, 292, 326, 329, 361, 373], "q = (1/2, 1/2, 1/2)": [72, 94, 102, 135, 140, 142, 171, 186, 220, 230, 235, 240, 257, 268, 277, 291, 299, 305, 335, 353, 362], "q = (1/2, 1/2, 0)": [73, 91, 123, 131, 133, 143, 170, 181, 203, 227, 244, 260, 264, 272, 278, 290, 303, 309, 322, 335, 341]}, "dispersion_cm-1": {"(ζ, 0, 0)": {"ζ = 0": [0, 0, 0, 33, 89, 126, 141, 158, 160, 189, 223, 230, 231, 245, 253, 269, 297, 312, 342, 354, 400], "ζ = 1/4*": [9, 11, 28, 35, 89, 123, 140, 158, 159, 191, 222, 230, 231, 244, 253, 270, 297, 312, 341, 353, 402], "ζ = 1/2*": [18, 20, 40, 52, 92, 117, 138, 154, 162, 194, 222, 231, 231, 244, 254, 272, 298, 311, 340, 351, 407], "ζ = 3/4*": [23, 25, 46, 68, 96, 111, 134, 151, 164, 196, 222, 231, 232, 243, 254, 274, 298, 311, 338, 350, 412], "ζ = 1": [24, 26, 49, 73, 99, 109, 132, 150, 165, 197, 221, 231, 232, 243, 254, 275, 298, 311, 337, 350, 413]}, "(0, ζ, 0)": {"ζ = 0": [0, 0, 0, 33, 89, 126, 141, 158, 160, 189, 223, 230, 231, 245, 253, 269, 297, 312, 342, 354, 400], "ζ = 1/4*": [61, 68, 97, 127, 135, 142, 155, 167, 178, 224, 230, 246, 248, 259, 272, 277, 289, 305, 325, 341, 363], "ζ = 1/2*": [73, 90, 123, 131, 133, 143, 169, 182, 203, 227, 244, 260, 265, 272, 278, 289, 304, 309, 322, 335, 341], "ζ = 3/4*": [77, 85, 91, 120, 132, 146, 149, 171, 188, 223, 231, 246, 250, 259, 272, 279, 289, 309, 316, 338, 374], "ζ = 1": [24, 26, 49, 73, 99, 109, 132, 150, 165, 197, 221, 231, 232, 243, 254, 275, 298, 311, 337, 350, 413]}, "(0, 0, ζ)": {"ζ = 0": [0, 0, 0, 33, 89, 126, 141, 158, 160, 189, 223, 230, 231, 245, 253, 269, 297, 312, 342, 354, 400], "ζ = 1/8*": [13, 19, 39, 46, 91, 125, 136, 157, 163, 189, 226, 230, 237, 245, 252, 273, 296, 311, 340, 358, 396], "ζ = 1/4*": [24, 30, 59, 84, 97, 123, 124, 154, 165, 188, 229, 237, 245, 251, 253, 280, 294, 311, 338, 365, 387], "ζ = 3/8*": [25, 52, 79, 93, 109, 118, 120, 150, 162, 185, 229, 244, 250, 251, 271, 279, 294, 317, 336, 368, 376], "ζ = 1/2": [25, 70, 82, 89, 105, 114, 134, 149, 159, 184, 228, 243, 250, 258, 272, 283, 292, 324, 334, 367, 372]}}, "density_of_states": {"bin_width_cm-1": 25, "percent_of_modes": [0, 1, 5, 6, 7, 11, 6, 6, 5, 12, 9, 12, 7, 7, 4, 1, 0]}, "mean_frequency_cm-1": 216, "mean_frequency_by_element_cm-1": {"Na": 142, "Ti": 180, "V": 189, "S": 250}, "debye_temperature_of_the_mean_frequency_K": 414, "widest_gap_cm-1": 0, "zero_point_energy_meV_per_atom": 40.1, "vibrational_free_energy_meV_per_atom": {"50 K": 40, "100 K": 37, "200 K": 23, "298 K": -2, "600 K": -118, "1000 K": -331}, "vibrational_entropy_J_per_K_mol_atoms": {"50 K": 2.2, "100 K": 8.0, "200 K": 19.5, "298 K": 28.1, "600 K": 44.6, "1000 K": 57.1}, "isochoric_heat_capacity_J_per_K_mol_atoms": {"50 K": 4.8, "100 K": 12.5, "200 K": 20.1, "298 K": 22.5, "600 K": 24.3, "1000 K": 24.7}, "isochoric_specific_heat_at_298_K_J_per_g_K": 0.631, "mean_on_site_force_constant_N_per_m": {"Na": 31, "Ti": 121, "V": 133, "S": 129}, "rms_displacement_along_one_axis_at_298_K_Å": null, "rms_displacement_along_one_axis_at_0_K_Å": null, "rms_displacement_by_axis_at_298_K_Å": null}, "structure": {"cell": {"a": 13.978, "b": 3.451, "c": 5.938, "beta": 97.57}, "sites": [["Na", "2a", 0, 0, 0], ["Ti", "2a", 0.2491, 0, 0.4098], ["V", "2a", 0.7486, 0, 0.8874], ["S", "2a", 0.1455, 0, 0.6972], ["S", "2a", 0.3476, 0, 0.0881], ["S", "2a", 0.6497, 0, 0.1989], ["S", "2a", 0.8522, 0, 0.5882]], "relaxed_in": "r²SCAN", "starting_structure": "a calculated one from the Materials Project"}, "ground_state": {"method": "r²SCAN", "program": "dft", "energy_above_hull_meV_per_atom": 0, "magnetic_order": "antiferromagnetic"}, "notes_on_the_results": {"notes": ["With so small a gap the electrons are smeared by 0.15 eV, as a metal's are, which can put some of them across it.", "The band gap in r²SCAN is too small for Born charges, so the LO–TO splitting is left out near Γ, and the top of each band of modes may be too low. So may the highest frequency, and any gap between the bands may be too wide or not be real.", "No mode is imaginary at the wavevectors that were calculated. Between them the interpolation dips to 3i cm⁻¹ in a few modes, which is probably its own error.", "The zone's boundary is listed only where a wave doubles the cell. The softest mode there has 57% of its kinetic energy on S, 27% on V and 16% on Ti, and moves the atoms mostly along c.", "The spectrum has no gap wider than 6 cm⁻¹.", "The displacements are unsettled and may be far off, and the sums at 50 to 200 K are less sure than the rest, since they rest on the longest waves, which the interpolation makes too soft.", "The forces are those of its calculated antiferromagnetic order at 0 K.", "The dispersion's lines are in the reciprocal axes of the conventional cell, and run from Γ up to the wave that doubles the primitive cell. A point with * is interpolated, which is least sure for the lowest branches, and can make a real mode imaginary. On a superlattice under 10 Å across, a low mode with * can be off by half or more, as one was in our test of HfVGe. Here the interpolation may well make the lowest modes too soft. Without the LO–TO splitting, its longitudinal modes may be too low at ζ = 0, and any interpolated point is less sure.", "The remaining notes are on the crystal's structure and ground state.", "Calculated moments can open a gap as narrow as this crystal's in one that is really a metal, as r²SCAN's do in TaSe₂, though a real gap may also be wider."]}, "run_times": {"this_property": ["r²SCAN single point, 156 runs (spin-polarised): from 41 s (14 atoms, 336 k-points) to 7.6 min (14 atoms, 768 k-points) on 16 vCPUs, summing to 7.9 h.", "phonopy, phonon spectrum and thermal properties from given force constants (7 atoms): 1 s on 4 vCPUs (Intel Xeon).", "phonopy, phonon density of states from given force constants (7 atoms): 1 s on 4 vCPUs (Intel Xeon).", "phonopy, phonon dispersion from given force constants (7 atoms): 1 s on 4 vCPUs (Intel Xeon).", "Together these used 126 vCPU-hours."]}}